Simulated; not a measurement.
{"formula": "Ca2CuIn3", "space_group": "Cm", "property": "Bader charges", "method": {"name": "r²SCAN, with Bader's analysis of the density", "program": "our DFT code", "known_error": "In our tests on over 100 crystals, our DFT code's and VASP's mean charges of an element differed by 0.01 e in the median, and by about 0.3 e at most, in perchlorates, where our DFT code's match a calculation with all the electrons."}, "notes": ["Sites are numbered by element in the order of the structure's list, and are given only where an element's atoms differ by 0.05 e or more.", "A Bader charge is not an oxidation state: in a salt it's usually smaller, and in an alloy it also counts how the atoms share the space.", "Our own script averages the atoms' charges, and gives any maximum of the density on a bond between two like atoms of a non-metal or metalloid to those atoms.", "Electrons between the atoms, as in an electride, count as an atom's unless the density has a maximum there."], "values": {"mean_charges_e": {"Ca": 1.36, "Cu": -0.69, "In": -0.68}, "charges_of_unlike_sites_e": {"In1": -0.65, "In2": -0.76, "In3": -0.62}, "mean_basin_volumes_Å3": {"Ca": 15.3, "Cu": 22.9, "In": 31.5}}, "structure": {"cell": {"a": 11.124, "b": 4.737, "c": 7.537, "beta": 131.74}, "sites": [["Ca", "2a", 0, 0, 0], ["Ca", "2a", 0.0902, 0, 0.5846], ["Cu", "2a", 0.3714, 0, 0.5608], ["In", "2a", 0.3797, 0, 0.1967], ["In", "2a", 0.6809, 0, 0.9619], ["In", "2a", 0.7244, 0, 0.4172]], "relaxed_in": "r²SCAN", "starting_structure": "a calculated one from the Materials Project"}, "ground_state": {"method": "r²SCAN", "program": "our DFT code", "energy_above_hull_meV_per_atom": 39, "magnetic_order": "none"}, "run_times": {"this_property": ["Our DFT code, r²SCAN single point with Bader charges (6 atoms, 576 k-points): 38 s on 4 vCPUs (AMD EPYC)."]}}